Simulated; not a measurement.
{"material": "Pm-3m NiAl(110) on R-3m PdCoO₂(01-12)", "family": "joints between two conductors", "design": {"substrate": "PdCoO2", "film": "NiAl", "fit": 1}, "method": "One abrupt interface between two stoichiometric slabs in vacuum, at 0 K, with the film strained to the substrate. Each crystal was relaxed beforehand in r²SCAN+rVV10 in VASP. The learned potential PET-MAD ranked its faces and endings, and with D3 chose the arrangement, and but for a ferromagnet set the film's thinning and inner displacements and each slab's far face, which DFT holds as they are. r²SCAN+rVV10 in our DFT code (PAW, 480 eV, dipole correction) relaxed up to 6 Å on each side of the interface, and the same atoms of each slab alone, for up to three pairs of endings. The values are those of the pair with the highest work of separation less what its two cuts cost in the potential.", "check_against_measurements": {"summary": "The works were compared with published values for 30 pairs. The 6 pairs of solid elements, whose values rest on estimated surface energies, were 0.27 J/m² off (root mean square), but the 24 of a metal on a carbide, nitride or boride, mostly measured as liquid drops and then raised by 28% (the median by which the solid metals' calculated surface energies exceed their liquids' measured surface tensions), were 1.3 J/m² too high on average, and their differences hardly beat predicting none (1.15 against 1.26 J/m²). The work functions of 41 faces, nearly all of elements, were 0.31 eV off, and 0.11 eV too low on average. Works between other compounds, and the distance, are unchecked. About a fifth of the library was added after this comparison: most of its magnets, ordered alloys and semimetals, every crystal of over 24 atoms, and those with Pr, Nd or a noble gas.", "properties": {"work of separation": {"bar": "missed, with an error in a change of 1.18 J/m², against a bar of 0.45 and 1.44 for predicting no change", "least_change_taken_as_resolved": "1.45 J/m²"}, "contact potential": {"bar": "missed, with an error in a change of 0.41 eV, against a bar of 0.30 and 0.82 for predicting no change", "least_change_taken_as_resolved": "0.45 eV"}}}, "warnings": ["Nothing tests whether the two crystals would react, or whether this interface could be grown. Other faces, endings or oxygen contents can give very different values."], "substrate": {"formula": "PdCoO2", "space_group": "R-3m", "lattice_lengths_A": [2.817, 2.817, 17.74], "face": "(01-12)", "cells_in_the_ending": 1, "outer_planes_before_relaxing": "O, PdCo at 0.5 Å, O at 1.1 Å, O at 2.4 Å", "bare_work_function_eV": 5.07}, "film": {"formula": "NiAl", "space_group": "Pm-3m", "lattice_lengths_A": [2.857, 2.857, 2.857], "face": "(110)", "cells_in_the_ending": 1, "outer_planes_before_relaxing": "NiAl, NiAl at 2.0 Å", "bare_work_function_eV": 4.92}, "fit": "3 cells of NiAl(110) on 2 of PdCoO₂(01-12), with [001] along [2-1-10], in 34.6 Å² and 76 atoms; the film is strained by +1.2% and −1.4% in the plane and +0.7% along its normal", "values": {"work_of_separation_J_per_m2": 2.51, "shortest_distance_across_A": 1.81, "contact_potential_eV": -0.16}, "standard_errors": {}, "definitions": {"work_of_separation_J_per_m2": "The energy to part the interface into two relaxed slabs, with the film still strained.", "shortest_distance_across_A": "The shortest distance between an atom of the substrate and one of the film.", "contact_potential_eV": "The film's work function less the substrate's, on the bare faces that join."}, "search": ["the learned potential PET-MAD, with D3's dispersion, relaxed 32 placings, and has a work of separation of 2.67 J/m² for this one", "PdCoO₂ ends, before relaxing and in one cell of its face, in O, PdCo at 0.5 Å, O at 1.1 Å, O at 2.4 Å", "NiAl ends, before relaxing and in one cell of its face, in NiAl, NiAl at 2.0 Å"], "other_endings": [], "bonding": "shortest distance across 1.81 Å (Al–O, the film's atom first); contacts within 1.17 times their covalent radii and 0.7 Å of both atoms' shortest: Al–O 5.8 per nm² at 1.81–1.85 Å, Ni–Co 5.8 per nm² at 2.48–2.75 Å, Al–Pd 5.8 per nm² at 2.52–2.54 Å, Ni–Pd 11.6 per nm² at 2.82–2.89 Å", "structure": {"cell_A": [[2.817, 0.0, 0.0], [0.0, 12.266, 0.0], [0.0, 0.0, 35.84]], "symbols": "O Co Pd O O Co Pd O O Co Pd O O Co Pd O O Co Pd O O Co Pd O O Co Pd O O Co Pd O O Co Pd O O Co Pd O Ni Al Ni Al Ni Al Ni Al Ni Al Ni Al Ni Al Ni Al Ni Al Ni Al Ni Al Ni Al Ni Al Ni Al Ni Al Ni Al Ni Al Ni Al", "substrate_atoms": 40, "positions_from_the_learned_potential_A": [[1.41, 2.37, 6.74], [0.0, 3.41, 7.29], [1.41, 0.48, 7.31], [1.41, 4.63, 7.73], [0.0, 3.05, 9.09], [1.41, 4.19, 9.59], [0.0, 1.12, 9.62], [0.0, 5.32, 10.13], [1.41, 3.7, 11.42], [0.0, 4.84, 11.95], [1.41, 1.77, 11.95], [1.41, 5.99, 12.46], [0.0, 4.36, 13.76], [1.41, 5.51, 14.27], [0.0, 2.41, 14.29], [2.82, 0.5, 14.88], [1.41, 5.0, 16.05], [0.0, 0.02, 16.76], [1.41, 3.12, 16.58], [1.41, 1.19, 17.29], [1.41, 8.5, 6.74], [0.0, 9.54, 7.29], [1.41, 6.62, 7.31], [1.41, 10.77, 7.73], [0.0, 9.18, 9.09], [1.41, 10.32, 9.59], [0.0, 7.25, 9.62], [0.0, 11.46, 10.13], [1.41, 9.83, 11.42], [0.0, 10.97, 11.95], [1.41, 7.91, 11.95], [1.41, 12.11, 12.51], [2.82, 10.5, 13.8], [1.41, 11.63, 14.35], [0.0, 8.57, 14.31], [2.82, 6.64, 14.82], [1.41, 11.13, 16.23], [0.0, 6.03, 16.66], [1.41, 9.15, 16.73], [1.41, 7.16, 17.26], [2.81, 6.39, 28.97], [1.4, 8.43, 29.1], [2.81, 8.43, 26.98], [1.4, 6.38, 27.03], [2.81, 6.38, 25.0], [1.4, 8.43, 24.99], [2.81, 8.42, 22.98], [1.4, 6.37, 22.95], [2.81, 6.39, 20.88], [1.4, 8.44, 20.98], [2.81, 8.57, 19.09], [1.4, 6.37, 18.9], [2.81, 2.3, 28.97], [1.4, 4.34, 29.1], [2.81, 4.34, 26.98], [1.4, 2.29, 27.03], [2.81, 2.29, 25.0], [1.4, 4.34, 24.99], [2.81, 4.34, 22.89], [1.4, 2.31, 22.95], [2.81, 2.29, 20.86], [1.4, 4.33, 20.85], [2.81, 4.32, 18.82], [1.4, 2.21, 18.86], [2.81, 10.47, 28.97], [1.4, 0.25, 29.1], [2.81, 0.25, 26.98], [1.4, 10.47, 27.03], [2.81, 10.47, 25.0], [1.4, 0.25, 24.99], [2.81, 0.25, 23.03], [1.4, 10.46, 22.99], [2.81, 10.47, 20.99], [1.4, 0.24, 21.08], [2.81, 0.16, 19.23], [1.4, 10.53, 18.84]], "relaxed_positions_A": [[1.41, 2.37, 6.74], [0.0, 3.41, 7.29], [1.41, 0.48, 7.31], [1.41, 4.63, 7.73], [0.0, 3.05, 9.09], [1.41, 4.19, 9.59], [0.0, 1.12, 9.62], [0.0, 5.32, 10.13], [1.41, 3.7, 11.42], [0.0, 4.84, 11.95], [1.41, 1.77, 11.95], [1.41, 5.99, 12.45], [-0.0, 4.35, 13.76], [1.41, 5.51, 14.27], [-0.0, 2.4, 14.27], [2.82, 0.5, 14.86], [1.41, 4.99, 16.04], [-0.0, 0.01, 16.78], [1.41, 3.11, 16.53], [1.41, 1.22, 17.23], [1.41, 8.5, 6.74], [0.0, 9.54, 7.29], [1.41, 6.62, 7.31], [1.41, 10.77, 7.73], [0.0, 9.18, 9.09], [1.41, 10.32, 9.59], [0.0, 7.25, 9.62], [0.0, 11.46, 10.13], [1.41, 9.83, 11.42], [0.0, 10.97, 11.95], [1.41, 7.91, 11.95], [1.41, 12.11, 12.5], [2.82, 10.49, 13.8], [1.41, 11.63, 14.35], [-0.0, 8.56, 14.3], [2.82, 6.65, 14.81], [1.41, 11.13, 16.23], [-0.0, 6.02, 16.67], [1.41, 9.12, 16.73], [1.41, 7.13, 17.27], [2.81, 6.35, 28.99], [1.4, 8.39, 29.12], [2.81, 8.39, 27.0], [1.4, 6.34, 27.05], [2.81, 6.34, 25.02], [1.4, 8.39, 25.01], [2.81, 8.39, 23.01], [1.4, 6.34, 22.96], [2.81, 6.36, 20.88], [1.4, 8.39, 21.01], [2.81, 8.56, 19.11], [1.41, 6.34, 18.9], [2.81, 2.26, 28.99], [1.4, 4.3, 29.12], [2.81, 4.3, 27.0], [1.4, 2.26, 27.05], [2.81, 2.26, 25.02], [1.4, 4.3, 25.01], [2.81, 4.3, 22.9], [1.4, 2.28, 22.96], [2.81, 2.27, 20.84], [1.4, 4.3, 20.84], [2.81, 4.25, 18.78], [1.4, 2.12, 18.85], [2.81, 10.44, 28.99], [1.4, 0.21, 29.12], [2.81, 0.21, 27.0], [1.4, 10.43, 27.05], [2.81, 10.43, 25.02], [1.4, 0.21, 25.01], [2.81, 0.21, 23.06], [1.4, 10.42, 23.02], [2.81, 10.42, 21.03], [1.4, 0.22, 21.12], [2.81, 0.11, 19.26], [1.4, 10.51, 18.85]], "largest_force_eV_per_A": 0.021}, "run_times": ["structure search with the learned potential PET-MAD and D3 (76 atoms): 86 s on 16 vCPUs (Intel Xeon).", "r²SCAN+rVV10 relaxation of a slab in our DFT code, 3 runs (36 to 76 atoms): 31 to 138 s each on 16 vCPUs (AMD EPYC, Intel Xeon).", "r²SCAN+rVV10 single point of a slab in our DFT code, 3 runs (36 to 76 atoms): 21 to 208 s each on 16 vCPUs (AMD EPYC, Intel Xeon)."]}